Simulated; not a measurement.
{"series": "A film of wurtzite Al₀.₆₇Sc₀.₃₃N (0001), 8 cation planes thick, at the polar bulk's lattice, between two like electrodes, with Si in place of all the outermost cations at the top face", "what_changes": "both electrodes", "about": "These values are gathered from the members' own records, and the series may have further members that aren't given here. A pair of members is compared in the methods that have both. The methods disagree on it if two put it in opposite orders, each by more than any stated margin, and it's otherwise too close to tell if one is within that margin. Signs are counted likewise. A percentage is null where the mean size is within the margin. Agreement between methods doesn't show that they're right.", "quantities": [{"quantity": "the electron barrier at the top electrode, with the polarisation pointing towards it, with HSE06's band edges, in eV", "methods_and_checks": ["Each is a shorted, periodic stack at 0 K, relaxed in r²SCAN+rVV10 in VASP from one domain, with interfaces that the learned potential PET-MAD proposed. The other methods are single points on that structure. The electrodes are strained onto the film, by amounts and in cells that can differ between members. An alloy is one ordered arrangement. A stack with an electrode of pure Fe, Co or Ni has collinear spin, and any other has no spin, even if it's magnetic. A barrier is the distance from the Fermi level to the film's band edge, extrapolated to its outermost cations along the straight line of the electrostatic potential at its middle's atoms, whose slope is the field. In a polar (001) fluorite that line is fitted with a tail from each face, which falls to 31% a plane, so its field is the one that the middle would have without the faces' distortions. The values with HSE06's edges are r²SCAN+rVV10's, moved by HSE06's shift of the edge in the film's bulk, so for one bulk their changes are r²SCAN+rVV10's own. These ideal interfaces miss our marks against measured ones, which are rough, oxidised and full of defects. Our 52 barriers with HSE06's edges are a mean of 0.6 eV (28%) off, counting three that we couldn't calculate as wholly wrong, and their changes between electrodes 0.47 eV (94%), with 71% of signs right. In GaN the Fermi level always came out too near the valence band, by up to 1.2 eV. In our own tests, HSE06 in the whole stack differed from its edges alone by a mean of 0.15 eV, and by up to 0.7 (25%). An electrode twice as thick moved two stacks' barriers by up to 0.07 eV (3%), and Quantum ESPRESSO matched VASP's PBEsol barriers to a mean of 0.01 eV (under 1%). Faces of nearly the same energy can have very different barriers, and the search can miss a lower one. Between HfO₂, Hf₀.₅Zr₀.₅O₂ and ZrO₂ on one electrode, beyond the usual shift between those films, 30% of the barriers differed by over 0.25 eV (14% of their mean), and the worst by 2.5 eV, which can reverse the change on switching. So such a difference may come from the face that was found, and not from the film or electrode."], "members": [{"member": "Mo(110)", "note": "Its cell has 83 Å², with an electrode strained by up to 4%. The film is reconstructed at both faces, which can move a barrier by several tenths of an eV. ", "HSE06's edges on r²SCAN+rVV10's line-up": 2.39}, {"member": "Pt(111)", "note": "Its cell has 28 Å², with an electrode strained by up to 2%. The film is reconstructed at both faces, which can move a barrier by several tenths of an eV. It has doubts on a distorted electrode.", "HSE06's edges on r²SCAN+rVV10's line-up": 2.78}, {"member": "Ti-ended TiN(111)", "note": "Its cell has 28 Å², with an electrode strained by up to 6%. The film is reconstructed at the face that the polarisation points towards, which can move a barrier by several tenths of an eV. ", "HSE06's edges on r²SCAN+rVV10's line-up": 2.24}]}, {"quantity": "the electron barrier at the top electrode, with the polarisation pointing towards it, in eV", "methods_and_checks": ["Each is a shorted, periodic stack at 0 K, relaxed in r²SCAN+rVV10 in VASP from one domain, with interfaces that the learned potential PET-MAD proposed. The other methods are single points on that structure. The electrodes are strained onto the film, by amounts and in cells that can differ between members. An alloy is one ordered arrangement. A stack with an electrode of pure Fe, Co or Ni has collinear spin, and any other has no spin, even if it's magnetic. A barrier is the distance from the Fermi level to the film's band edge, extrapolated to its outermost cations along the straight line of the electrostatic potential at its middle's atoms, whose slope is the field. In a polar (001) fluorite that line is fitted with a tail from each face, which falls to 31% a plane, so its field is the one that the middle would have without the faces' distortions. These ideal interfaces miss our marks against measured ones, which are rough, oxidised and full of defects. Our 52 barriers with HSE06's edges are a mean of 0.6 eV (28%) off, counting three that we couldn't calculate as wholly wrong, and their changes between electrodes 0.47 eV (94%), with 71% of signs right. In GaN the Fermi level always came out too near the valence band, by up to 1.2 eV. In our own tests, HSE06 in the whole stack differed from its edges alone by a mean of 0.15 eV, and by up to 0.7 (25%). An electrode twice as thick moved two stacks' barriers by up to 0.07 eV (3%), and Quantum ESPRESSO matched VASP's PBEsol barriers to a mean of 0.01 eV (under 1%). Faces of nearly the same energy can have very different barriers, and the search can miss a lower one. Between HfO₂, Hf₀.₅Zr₀.₅O₂ and ZrO₂ on one electrode, beyond the usual shift between those films, 30% of the barriers differed by over 0.25 eV (14% of their mean), and the worst by 2.5 eV, which can reverse the change on switching. So such a difference may come from the face that was found, and not from the film or electrode."], "members": [{"member": "Mo(110)", "note": "Its cell has 83 Å², with an electrode strained by up to 4%. The film is reconstructed at both faces, which can move a barrier by several tenths of an eV. ", "r²SCAN+rVV10": 2.05, "PBEsol": 1.72, "LDA": 1.67, "RPBE": 1.83, "TASK": 2.5}, {"member": "Pt(111)", "note": "Its cell has 28 Å², with an electrode strained by up to 2%. The film is reconstructed at both faces, which can move a barrier by several tenths of an eV. It has doubts on a distorted electrode.", "r²SCAN+rVV10": 2.45, "PBEsol": 2.09, "LDA": 2.04, "RPBE": 2.19, "TASK": 2.94}, {"member": "Ti-ended TiN(111)", "note": "Its cell has 28 Å², with an electrode strained by up to 6%. The film is reconstructed at the face that the polarisation points towards, which can move a barrier by several tenths of an eV. ", "r²SCAN+rVV10": 1.9, "PBEsol": 1.59, "LDA": 1.55, "RPBE": 1.71, "TASK": 2.35}], "agreement": {"margin": 0.05, "all methods": {"on_each_member's_sign": {"agree": 3, "disagree": 0}, "on_each_pair's_order": {"agree": 3, "disagree": 0}}, "PBEsol against r²SCAN+rVV10": {"on_each_member's_sign": {"agree": 3, "disagree": 0}, "on_each_pair's_order": {"agree": 3, "disagree": 0}, "mean_difference": -0.333, "mean_absolute_difference_as_percent_of_the_mean_size": 15.6, "mean_absolute_difference_in_changes_between_members_as_percent_of_their_mean_size": 9.1}, "LDA against r²SCAN+rVV10": {"on_each_member's_sign": {"agree": 3, "disagree": 0}, "on_each_pair's_order": {"agree": 3, "disagree": 0}, "mean_difference": -0.38, "mean_absolute_difference_as_percent_of_the_mean_size": 17.8, "mean_absolute_difference_in_changes_between_members_as_percent_of_their_mean_size": 10.9}, "RPBE against r²SCAN+rVV10": {"on_each_member's_sign": {"agree": 3, "disagree": 0}, "on_each_pair's_order": {"agree": 3, "disagree": 0}, "mean_difference": -0.223, "mean_absolute_difference_as_percent_of_the_mean_size": 10.5, "mean_absolute_difference_in_changes_between_members_as_percent_of_their_mean_size": 12.7}, "TASK against r²SCAN+rVV10": {"on_each_member's_sign": {"agree": 3, "disagree": 0}, "on_each_pair's_order": {"agree": 3, "disagree": 0}, "mean_difference": 0.463, "mean_absolute_difference_as_percent_of_the_mean_size": 21.7, "mean_absolute_difference_in_changes_between_members_as_percent_of_their_mean_size": 7.3}}}, {"quantity": "the electron barrier at the top electrode, with the polarisation pointing away from it, with HSE06's band edges, in eV", "methods_and_checks": ["Each is a shorted, periodic stack at 0 K, relaxed in r²SCAN+rVV10 in VASP from one domain, with interfaces that the learned potential PET-MAD proposed. The other methods are single points on that structure. The electrodes are strained onto the film, by amounts and in cells that can differ between members. An alloy is one ordered arrangement. A stack with an electrode of pure Fe, Co or Ni has collinear spin, and any other has no spin, even if it's magnetic. A barrier is the distance from the Fermi level to the film's band edge, extrapolated to its outermost cations along the straight line of the electrostatic potential at its middle's atoms, whose slope is the field. In a polar (001) fluorite that line is fitted with a tail from each face, which falls to 31% a plane, so its field is the one that the middle would have without the faces' distortions. The values with HSE06's edges are r²SCAN+rVV10's, moved by HSE06's shift of the edge in the film's bulk, so for one bulk their changes are r²SCAN+rVV10's own. These ideal interfaces miss our marks against measured ones, which are rough, oxidised and full of defects. Our 52 barriers with HSE06's edges are a mean of 0.6 eV (28%) off, counting three that we couldn't calculate as wholly wrong, and their changes between electrodes 0.47 eV (94%), with 71% of signs right. In GaN the Fermi level always came out too near the valence band, by up to 1.2 eV. In our own tests, HSE06 in the whole stack differed from its edges alone by a mean of 0.15 eV, and by up to 0.7 (25%). An electrode twice as thick moved two stacks' barriers by up to 0.07 eV (3%), and Quantum ESPRESSO matched VASP's PBEsol barriers to a mean of 0.01 eV (under 1%). Faces of nearly the same energy can have very different barriers, and the search can miss a lower one. Between HfO₂, Hf₀.₅Zr₀.₅O₂ and ZrO₂ on one electrode, beyond the usual shift between those films, 30% of the barriers differed by over 0.25 eV (14% of their mean), and the worst by 2.5 eV, which can reverse the change on switching. So such a difference may come from the face that was found, and not from the film or electrode."], "members": [{"member": "Mo(110)", "note": "Its cell has 83 Å², with an electrode strained by up to 4%. The film is reconstructed at both faces, which can move a barrier by several tenths of an eV. ", "HSE06's edges on r²SCAN+rVV10's line-up": 1.17}, {"member": "Pt(111)", "note": "Its cell has 28 Å², with an electrode strained by up to 2%. The film is reconstructed at both faces, which can move a barrier by several tenths of an eV. It has doubts on a distorted electrode.", "HSE06's edges on r²SCAN+rVV10's line-up": 2.08}, {"member": "Ti-ended TiN(111)", "note": "Its cell has 28 Å², with an electrode strained by up to 6%. The film is reconstructed at the face that the polarisation points towards, which can move a barrier by several tenths of an eV. ", "HSE06's edges on r²SCAN+rVV10's line-up": -0.1}]}, {"quantity": "the electron barrier at the top electrode, with the polarisation pointing away from it, in eV", "methods_and_checks": ["Each is a shorted, periodic stack at 0 K, relaxed in r²SCAN+rVV10 in VASP from one domain, with interfaces that the learned potential PET-MAD proposed. The other methods are single points on that structure. The electrodes are strained onto the film, by amounts and in cells that can differ between members. An alloy is one ordered arrangement. A stack with an electrode of pure Fe, Co or Ni has collinear spin, and any other has no spin, even if it's magnetic. A barrier is the distance from the Fermi level to the film's band edge, extrapolated to its outermost cations along the straight line of the electrostatic potential at its middle's atoms, whose slope is the field. In a polar (001) fluorite that line is fitted with a tail from each face, which falls to 31% a plane, so its field is the one that the middle would have without the faces' distortions. These ideal interfaces miss our marks against measured ones, which are rough, oxidised and full of defects. Our 52 barriers with HSE06's edges are a mean of 0.6 eV (28%) off, counting three that we couldn't calculate as wholly wrong, and their changes between electrodes 0.47 eV (94%), with 71% of signs right. In GaN the Fermi level always came out too near the valence band, by up to 1.2 eV. In our own tests, HSE06 in the whole stack differed from its edges alone by a mean of 0.15 eV, and by up to 0.7 (25%). An electrode twice as thick moved two stacks' barriers by up to 0.07 eV (3%), and Quantum ESPRESSO matched VASP's PBEsol barriers to a mean of 0.01 eV (under 1%). Faces of nearly the same energy can have very different barriers, and the search can miss a lower one. Between HfO₂, Hf₀.₅Zr₀.₅O₂ and ZrO₂ on one electrode, beyond the usual shift between those films, 30% of the barriers differed by over 0.25 eV (14% of their mean), and the worst by 2.5 eV, which can reverse the change on switching. So such a difference may come from the face that was found, and not from the film or electrode."], "members": [{"member": "Mo(110)", "note": "Its cell has 83 Å², with an electrode strained by up to 4%. The film is reconstructed at both faces, which can move a barrier by several tenths of an eV. ", "r²SCAN+rVV10": 0.83, "PBEsol": 0.56, "LDA": 0.5, "RPBE": 0.68, "TASK": 1.23}, {"member": "Pt(111)", "note": "Its cell has 28 Å², with an electrode strained by up to 2%. The film is reconstructed at both faces, which can move a barrier by several tenths of an eV. It has doubts on a distorted electrode.", "r²SCAN+rVV10": 1.74, "PBEsol": 1.43, "LDA": 1.39, "RPBE": 1.55, "TASK": 2.24}, {"member": "Ti-ended TiN(111)", "note": "Its cell has 28 Å², with an electrode strained by up to 6%. The film is reconstructed at the face that the polarisation points towards, which can move a barrier by several tenths of an eV. ", "r²SCAN+rVV10": -0.44, "PBEsol": -0.45, "LDA": -0.47, "RPBE": -0.41, "TASK": -0.32}], "agreement": {"margin": 0.05, "all methods": {"on_each_member's_sign": {"agree": 3, "disagree": 0}, "on_each_pair's_order": {"agree": 3, "disagree": 0}}, "PBEsol against r²SCAN+rVV10": {"on_each_member's_sign": {"agree": 3, "disagree": 0}, "on_each_pair's_order": {"agree": 3, "disagree": 0}, "mean_difference": -0.197, "mean_absolute_difference_as_percent_of_the_mean_size": 19.6, "mean_absolute_difference_in_changes_between_members_as_percent_of_their_mean_size": 13.8}, "LDA against r²SCAN+rVV10": {"on_each_member's_sign": {"agree": 3, "disagree": 0}, "on_each_pair's_order": {"agree": 3, "disagree": 0}, "mean_difference": -0.237, "mean_absolute_difference_as_percent_of_the_mean_size": 23.6, "mean_absolute_difference_in_changes_between_members_as_percent_of_their_mean_size": 14.7}, "RPBE against r²SCAN+rVV10": {"on_each_member's_sign": {"agree": 3, "disagree": 0}, "on_each_pair's_order": {"agree": 3, "disagree": 0}, "mean_difference": -0.103, "mean_absolute_difference_as_percent_of_the_mean_size": 12.3, "mean_absolute_difference_in_changes_between_members_as_percent_of_their_mean_size": 10.1}, "TASK against r²SCAN+rVV10": {"on_each_member's_sign": {"agree": 3, "disagree": 0}, "on_each_pair's_order": {"agree": 3, "disagree": 0}, "mean_difference": 0.34, "mean_absolute_difference_as_percent_of_the_mean_size": 33.9, "mean_absolute_difference_in_changes_between_members_as_percent_of_their_mean_size": 17.4}}}, {"quantity": "the upward polarisation in the film's middle, as a share of the bulk's at the same strain, after relaxing from the upward state", "methods_and_checks": ["Each is a shorted, periodic stack at 0 K, relaxed in r²SCAN+rVV10 in VASP from one domain, with interfaces that the learned potential PET-MAD proposed. The other methods are single points on that structure. The electrodes are strained onto the film, by amounts and in cells that can differ between members. An alloy is one ordered arrangement. A stack with an electrode of pure Fe, Co or Ni has collinear spin, and any other has no spin, even if it's magnetic. The barriers' changes on switching also miss our mark. Eight are a mean of 0.7 eV (130%) from measured ones, which is worse than guessing no change. SrRuO₃'s screening length on BaTiO₃ is 2.1 and 3.4 times two measured ones. An electrode twice as thick moved two stacks' changes by 0.05 eV (14 and 10%). Faces of nearly the same energy can have very different barriers, and the search can miss a lower one. Between HfO₂, Hf₀.₅Zr₀.₅O₂ and ZrO₂ on one electrode, beyond the usual shift between those films, 30% of the barriers differed by over 0.25 eV (14% of their mean), and the worst by 2.5 eV, which can reverse the change on switching. So such a difference may come from the face that was found, and not from the film or electrode."], "members": [{"member": "Mo(110)", "note": "Its cell has 83 Å², with an electrode strained by up to 4%. The film is reconstructed at both faces, which can move a barrier by several tenths of an eV. ", "r²SCAN+rVV10": 1.05}, {"member": "Pt(111)", "note": "Its cell has 28 Å², with an electrode strained by up to 2%. The film is reconstructed at both faces, which can move a barrier by several tenths of an eV. It has doubts on a distorted electrode.", "r²SCAN+rVV10": 1.02}, {"member": "Ti-ended TiN(111)", "note": "Its cell has 28 Å², with an electrode strained by up to 6%. The film is reconstructed at the face that the polarisation points towards, which can move a barrier by several tenths of an eV. ", "r²SCAN+rVV10": 1.07}]}, {"quantity": "the downward polarisation in the film's middle, as a share of the bulk's at the same strain, after relaxing from the downward state", "methods_and_checks": ["Each is a shorted, periodic stack at 0 K, relaxed in r²SCAN+rVV10 in VASP from one domain, with interfaces that the learned potential PET-MAD proposed. The other methods are single points on that structure. The electrodes are strained onto the film, by amounts and in cells that can differ between members. An alloy is one ordered arrangement. A stack with an electrode of pure Fe, Co or Ni has collinear spin, and any other has no spin, even if it's magnetic. The barriers' changes on switching also miss our mark. Eight are a mean of 0.7 eV (130%) from measured ones, which is worse than guessing no change. SrRuO₃'s screening length on BaTiO₃ is 2.1 and 3.4 times two measured ones. An electrode twice as thick moved two stacks' changes by 0.05 eV (14 and 10%). Faces of nearly the same energy can have very different barriers, and the search can miss a lower one. Between HfO₂, Hf₀.₅Zr₀.₅O₂ and ZrO₂ on one electrode, beyond the usual shift between those films, 30% of the barriers differed by over 0.25 eV (14% of their mean), and the worst by 2.5 eV, which can reverse the change on switching. So such a difference may come from the face that was found, and not from the film or electrode."], "members": [{"member": "Mo(110)", "note": "Its cell has 83 Å², with an electrode strained by up to 4%. The film is reconstructed at both faces, which can move a barrier by several tenths of an eV. ", "r²SCAN+rVV10": 1.02}, {"member": "Pt(111)", "note": "Its cell has 28 Å², with an electrode strained by up to 2%. The film is reconstructed at both faces, which can move a barrier by several tenths of an eV. It has doubts on a distorted electrode.", "r²SCAN+rVV10": 1.01}, {"member": "Ti-ended TiN(111)", "note": "Its cell has 28 Å², with an electrode strained by up to 6%. The film is reconstructed at the face that the polarisation points towards, which can move a barrier by several tenths of an eV. ", "r²SCAN+rVV10": 1.11}]}, {"quantity": "the top electrode's electron barrier with the polarisation pointing away from it, less that with it pointing towards it, in eV", "methods_and_checks": ["Each is a shorted, periodic stack at 0 K, relaxed in r²SCAN+rVV10 in VASP from one domain, with interfaces that the learned potential PET-MAD proposed. The other methods are single points on that structure. The electrodes are strained onto the film, by amounts and in cells that can differ between members. An alloy is one ordered arrangement. A stack with an electrode of pure Fe, Co or Ni has collinear spin, and any other has no spin, even if it's magnetic. A barrier is the distance from the Fermi level to the film's band edge, extrapolated to its outermost cations along the straight line of the electrostatic potential at its middle's atoms, whose slope is the field. In a polar (001) fluorite that line is fitted with a tail from each face, which falls to 31% a plane, so its field is the one that the middle would have without the faces' distortions. A cubic electrode on a perovskite starts from one registry in both polarities, and otherwise each polarity has its own lowest interfaces. A change in their bonding can outweigh the imperfect screening, and reverse the sign. The barriers' changes on switching also miss our mark. Eight are a mean of 0.7 eV (130%) from measured ones, which is worse than guessing no change. SrRuO₃'s screening length on BaTiO₃ is 2.1 and 3.4 times two measured ones. An electrode twice as thick moved two stacks' changes by 0.05 eV (14 and 10%). Faces of nearly the same energy can have very different barriers, and the search can miss a lower one. Between HfO₂, Hf₀.₅Zr₀.₅O₂ and ZrO₂ on one electrode, beyond the usual shift between those films, 30% of the barriers differed by over 0.25 eV (14% of their mean), and the worst by 2.5 eV, which can reverse the change on switching. So such a difference may come from the face that was found, and not from the film or electrode."], "members": [{"member": "Mo(110)", "note": "Its cell has 83 Å², with an electrode strained by up to 4%. The film is reconstructed at both faces, which can move a barrier by several tenths of an eV. ", "r²SCAN+rVV10": -1.22, "PBEsol": -1.16, "LDA": -1.16, "RPBE": -1.15, "TASK": -1.28}, {"member": "Pt(111)", "note": "Its cell has 28 Å², with an electrode strained by up to 2%. The film is reconstructed at both faces, which can move a barrier by several tenths of an eV. It has doubts on a distorted electrode."}, {"member": "Ti-ended TiN(111)", "note": "Its cell has 28 Å², with an electrode strained by up to 6%. The film is reconstructed at the face that the polarisation points towards, which can move a barrier by several tenths of an eV. ", "r²SCAN+rVV10": -2.34, "PBEsol": -2.04, "LDA": -2.02, "RPBE": -2.11, "TASK": -2.67}]}, {"quantity": "the top electrode's effective screening length, in Å", "methods_and_checks": ["Each is a shorted, periodic stack at 0 K, relaxed in r²SCAN+rVV10 in VASP from one domain, with interfaces that the learned potential PET-MAD proposed. The other methods are single points on that structure. The electrodes are strained onto the film, by amounts and in cells that can differ between members. An alloy is one ordered arrangement. A stack with an electrode of pure Fe, Co or Ni has collinear spin, and any other has no spin, even if it's magnetic. A barrier is the distance from the Fermi level to the film's band edge, extrapolated to its outermost cations along the straight line of the electrostatic potential at its middle's atoms, whose slope is the field. In a polar (001) fluorite that line is fitted with a tail from each face, which falls to 31% a plane, so its field is the one that the middle would have without the faces' distortions. The effective screening length is ε₀ times the barrier's change on switching, over the displacement field's. A cubic electrode on a perovskite starts from one registry in both polarities, and otherwise each polarity has its own lowest interfaces. A change in their bonding can outweigh the imperfect screening, and reverse the sign. The barriers' changes on switching also miss our mark. Eight are a mean of 0.7 eV (130%) from measured ones, which is worse than guessing no change. SrRuO₃'s screening length on BaTiO₃ is 2.1 and 3.4 times two measured ones. An electrode twice as thick moved two stacks' changes by 0.05 eV (14 and 10%). Faces of nearly the same energy can have very different barriers, and the search can miss a lower one. Between HfO₂, Hf₀.₅Zr₀.₅O₂ and ZrO₂ on one electrode, beyond the usual shift between those films, 30% of the barriers differed by over 0.25 eV (14% of their mean), and the worst by 2.5 eV, which can reverse the change on switching. So such a difference may come from the face that was found, and not from the film or electrode."], "members": [{"member": "Mo(110)", "note": "Its cell has 83 Å², with an electrode strained by up to 4%. The film is reconstructed at both faces, which can move a barrier by several tenths of an eV. ", "r²SCAN+rVV10": -0.048}, {"member": "Pt(111)", "note": "Its cell has 28 Å², with an electrode strained by up to 2%. The film is reconstructed at both faces, which can move a barrier by several tenths of an eV. It has doubts on a distorted electrode."}, {"member": "Ti-ended TiN(111)", "note": "Its cell has 28 Å², with an electrode strained by up to 6%. The film is reconstructed at the face that the polarisation points towards, which can move a barrier by several tenths of an eV. ", "r²SCAN+rVV10": -0.086}]}, {"quantity": "the built-in voltage, as the top's electron barrier less the bottom's at no displacement field, in V", "methods_and_checks": ["Each is a shorted, periodic stack at 0 K, relaxed in r²SCAN+rVV10 in VASP from one domain, with interfaces that the learned potential PET-MAD proposed. The other methods are single points on that structure. The electrodes are strained onto the film, by amounts and in cells that can differ between members. An alloy is one ordered arrangement. A stack with an electrode of pure Fe, Co or Ni has collinear spin, and any other has no spin, even if it's magnetic. A barrier is the distance from the Fermi level to the film's band edge, extrapolated to its outermost cations along the straight line of the electrostatic potential at its middle's atoms, whose slope is the field. In a polar (001) fluorite that line is fitted with a tail from each face, which falls to 31% a plane, so its field is the one that the middle would have without the faces' distortions. The four built-in voltages that we checked against measurements were a mean of 1.3 V (about 190%) off, and two had the wrong sign. Faces of nearly the same energy can have very different barriers, and the search can miss a lower one. Between HfO₂, Hf₀.₅Zr₀.₅O₂ and ZrO₂ on one electrode, beyond the usual shift between those films, 30% of the barriers differed by over 0.25 eV (14% of their mean), and the worst by 2.5 eV, which can reverse the change on switching. So such a difference may come from the face that was found, and not from the film or electrode."], "members": [{"member": "Mo(110)", "note": "Its cell has 83 Å², with an electrode strained by up to 4%. The film is reconstructed at both faces, which can move a barrier by several tenths of an eV. "}, {"member": "Pt(111)", "note": "Its cell has 28 Å², with an electrode strained by up to 2%. The film is reconstructed at both faces, which can move a barrier by several tenths of an eV. It has doubts on a distorted electrode."}, {"member": "Ti-ended TiN(111)", "note": "Its cell has 28 Å², with an electrode strained by up to 6%. The film is reconstructed at the face that the polarisation points towards, which can move a barrier by several tenths of an eV. ", "r²SCAN+rVV10": -0.48, "PBEsol": -0.44, "LDA": -0.43, "RPBE": -0.45, "TASK": -0.48}]}, {"quantity": "the energy polarised upwards less downwards, in J/m²", "methods_and_checks": ["Each is a shorted, periodic stack at 0 K, relaxed in r²SCAN+rVV10 in VASP from one domain, with interfaces that the learned potential PET-MAD proposed. The other methods are single points on that structure. The electrodes are strained onto the film, by amounts and in cells that can differ between members. An alloy is one ordered arrangement. A stack with an electrode of pure Fe, Co or Ni has collinear spin, and any other has no spin, even if it's magnetic. These energies have no measured values to be checked against. Faces of nearly the same energy can have very different barriers, and the search can miss a lower one. Between HfO₂, Hf₀.₅Zr₀.₅O₂ and ZrO₂ on one electrode, beyond the usual shift between those films, 30% of the barriers differed by over 0.25 eV (14% of their mean), and the worst by 2.5 eV, which can reverse the change on switching. So such a difference may come from the face that was found, and not from the film or electrode."], "members": [{"member": "Mo(110)", "note": "Its cell has 83 Å², with an electrode strained by up to 4%. The film is reconstructed at both faces, which can move a barrier by several tenths of an eV. ", "r²SCAN+rVV10": -0.3, "PBEsol": -0.36, "LDA": -0.36, "RPBE": -0.25}, {"member": "Pt(111)", "note": "Its cell has 28 Å², with an electrode strained by up to 2%. The film is reconstructed at both faces, which can move a barrier by several tenths of an eV. It has doubts on a distorted electrode.", "r²SCAN+rVV10": 0.56, "PBEsol": 0.55, "LDA": 0.54, "RPBE": 0.71}, {"member": "Ti-ended TiN(111)", "note": "Its cell has 28 Å², with an electrode strained by up to 6%. The film is reconstructed at the face that the polarisation points towards, which can move a barrier by several tenths of an eV. ", "r²SCAN+rVV10": -1.13, "PBEsol": -1.24, "LDA": -1.28, "RPBE": -1.14}], "agreement": {"margin": 0.03, "all methods": {"on_each_member's_sign": {"agree": 3, "disagree": 0}, "on_each_pair's_order": {"agree": 3, "disagree": 0}}, "PBEsol against r²SCAN+rVV10": {"on_each_member's_sign": {"agree": 3, "disagree": 0}, "on_each_pair's_order": {"agree": 3, "disagree": 0}, "mean_difference": -0.06, "mean_absolute_difference_as_percent_of_the_mean_size": 9.0, "mean_absolute_difference_in_changes_between_members_as_percent_of_their_mean_size": 5.9}, "LDA against r²SCAN+rVV10": {"on_each_member's_sign": {"agree": 3, "disagree": 0}, "on_each_pair's_order": {"agree": 3, "disagree": 0}, "mean_difference": -0.0767, "mean_absolute_difference_as_percent_of_the_mean_size": 11.6, "mean_absolute_difference_in_changes_between_members_as_percent_of_their_mean_size": 7.7}, "RPBE against r²SCAN+rVV10": {"on_each_member's_sign": {"agree": 3, "disagree": 0}, "on_each_pair's_order": {"agree": 3, "disagree": 0}, "mean_difference": 0.0633, "mean_absolute_difference_as_percent_of_the_mean_size": 10.6, "mean_absolute_difference_in_changes_between_members_as_percent_of_their_mean_size": 9.5}}}]}